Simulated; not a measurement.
{"formula": "Tl3LaTb2Se6", "space_group": "C2/m", "property": "refractive index and optical absorption", "method": {"name": "r²SCAN+rVV10 by independent particles, moved to HSE06's gap, without excitons, local fields, phonons or spin–orbit coupling", "program": "our DFT code", "known_error": "We have no test with 4f electrons held in the core, and in our tests on 54 other crystals with direct gaps over 1.2 eV, it missed the refractive index measured below the gap by 3% on average."}, "notes": ["If p, d or f levels of Tl form a band edge, spin–orbit coupling mixes them, which can brighten a weak or forbidden transition, though not one that parity forbids, and can shrink the spread between polarisations. The 4f electrons of Tb are held in the core, so every transition from or to them is missing, and the real crystal can absorb light below these onsets. r²SCAN+rVV10 misplaces the f levels of La, so the transitions from or to them are unreliable.", "The onsets share the error of HSE06's gap. In our tests on six semiconductors with 4f electrons in the core, HSE06's gap was narrower than the measured one, mostly an edge of absorption, by 0.35 eV on average and by up to 0.6.", "Coordinates of k are in the reciprocal axes of the conventional cell.", "The remaining notes are on the crystal's structure and ground state.", "Tb is calculated as trivalent, with its 4f electrons held in the core, so their moment and levels are left out. Its PAW file is pslibrary's, regenerated with an added f projector that was set by agreement with VASP.", "The gap in r²SCAN+rVV10 is typically 20 to 30% too narrow, by our tests.", "The ground state's values with spin–orbit coupling are our DFT code's without it, plus the changes that VASP finds in r²SCAN, since our DFT code can't add it with our PAW files that hold 4f electrons in the core."], "caution": "Some of these results are doubtful; see the notes after them.", "values": {"refractive_index_at_long_wavelengths": 2.72, "electronic_permittivity": 7.4, "refractive_index_at_589_nm": 2.98, "refractive_index_at_589_nm_by_polarisation": {"along a": 2.95, "along b": 2.95, "perpendicular to the ab plane": 3.04}, "birefringence_at_long_wavelengths": 0.061, "birefringence_at_589_nm": 0.083, "abbe_number": null, "onset_of_direct_absorption_at_1_per_μm_eV": 2.79, "onset_above_band_gap_eV": 0.96, "onset_of_direct_absorption_at_10_per_μm_eV": 3.42, "direct_absorption_at_589_nm_per_μm": 0, "efficiency_of_an_ideal_solar_cell_0.5_μm_thick_by_direct_absorption_percent": 5.3}, "structure": {"cell": {"a": 7.325, "b": 12.679, "c": 8.04, "beta": 107.65}, "sites": [["Tl", "2a", 0, 0, 0], ["Tl", "4g", 0, 0.3358, 0], ["La", "2d", 0, 0.5, 0.5], ["Tb", "4h", 0, 0.1668, 0.5], ["Se", "4i", 0.2239, 0, 0.7073], ["Se", "8j", 0.2428, 0.3273, 0.7105]], "relaxed_in": "r²SCAN+rVV10", "starting_structure": "a calculated one from the Alexandria database"}, "ground_state": {"method": "r²SCAN+rVV10", "program": "our DFT code", "energy_above_hull_meV_per_atom": 4, "magnetic_order_without_4f_moments": "none"}, "notes_on_the_results": {"notes": ["Every transition is moved up by 0.28 eV, which makes the least direct gap 2.26 eV, as in HSE06. The band gap in HSE06 is 1.83 eV, and without phonons nothing is absorbed between the two.", "The transition across r²SCAN+rVV10's least direct gap, at the zone-boundary point k = (0, 0, 0.5), is forbidden or nearly so: its Kane energy 2|p|²/m is under 0.01 eV. The first transition at that point whose mean Kane energy is 1 eV or more lies 1.15 eV higher.", "Direct absorption that is under 1 per μm, but can still matter in a thick piece, begins at the least direct gap of 2.26 eV.", "Some polarisation reaches 1 per μm at 2.76 eV, and at 2.85 eV all of them do, a spread of 0.09 eV. The first polarisation lies at 30° from c and the last along b, 90° apart.", "Up to 9 eV, the mean ε₂, smoothed by 0.1 eV, has peaks of 14 at 4.9 eV and 3.0 at 8.0 eV.", "The mean index rises by 0.2486 from 656 to 486 nm, for an Abbe number of 8.0, which doesn't count, since the crystal absorbs at or near those wavelengths.", "Sunlight (AM1.5G) offers 18.9 mA/cm² above the band gap of 1.83 eV, of which a film 500 nm thick on a mirror, with no reflection at its front, absorbs 3.9 by direct transitions. With only the radiative loss of a perfect absorber with that gap, a film's efficiency would be 5.3%. With so indirect a gap a real film also absorbs with a phonon's help, as silicon does, and could be far more efficient.", "Spin–orbit coupling, which is left out, narrows the least direct gap by an estimated 0.17 eV, and may move the onsets by as much. The absorption at 589 nm could then be much stronger."]}, "run_times": {"this_property": ["Our DFT code, HSE06 single point with band energies (12 atoms, 30 k-points, bands at 8 k-points): 5.2 min on 16 vCPUs (Intel Xeon).", "Our DFT code, r²SCAN+rVV10 single point with independent-particle optics (12 atoms, 48 k-points, 169 bands, k·p interpolation between the k-points): 2.2 min on 4 vCPUs (Intel Xeon).", "Our DFT code, r²SCAN+rVV10 single point with independent-particle optics (12 atoms, 48 k-points, 1 k-point for the optics, 45 empty bands): 36 s on 4 vCPUs (Intel Xeon).", "Together these used 94 vCPU-minutes."]}}